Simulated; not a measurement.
{"formula": "Zr2Ru5SnSi2", "space_group": "P4/mbm", "property": "Mössbauer parameters", "of": {"nucleus": "99Ru"}, "method": {"name": "r²SCAN", "program": "dft", "known_error": "In our tests its isomer shifts missed 11 measured ones by 0.06 mm/s on average, of a range of 1.9."}, "notes": ["The parameters are for atoms at rest. Velocities are for the γ ray of 89.4 keV. The coupling is eQVzz, for the excited level's tabulated quadrupole moment Q of +231 mb (Stone, IAEA, INDC(NDS)-0833, 2021). A site's number counts its element's sites in the structure's order.", "The isomer shift is against Ru metal, from the density at the nucleus by a straight line that is fitted to the measured shifts of 11 sites. Four of those are complex ions, which we calculated in salts of our own choice. We haven't compared this nucleus's calculated couplings with measured ones.", "Spin–orbit coupling is left out, which can move the gradients at and beside Sn. In our tests it moved some heavy elements' by next to nothing, and Bi's in Bi₂Se₃ by over half."], "structure": {"cell": {"a": 9.778, "c": 3.264}, "sites": [["Zr", "4g", 0.1741, 0.6741, 0], ["Ru", "2c", 0, 0.5, 0.5], ["Ru", "8j", 0.0707, 0.2122, 0.5], ["Sn", "2a", 0, 0, 0], ["Si", "4g", 0.3755, 0.8755, 0]], "relaxed_in": "r²SCAN", "starting_structure": "a calculated one from the Alexandria database"}, "values": {"sites": {"Ru1": {"isomer_shift_mm_per_s": -0.23, "quadrupole_coupling_mm_per_s": 0.84, "Vzz_1e21_V_per_m2": 10.9, "asymmetry": 0.28, "Vzz_axis": "along c"}, "Ru2": {"isomer_shift_mm_per_s": -0.47, "quadrupole_coupling_mm_per_s": 0.56, "Vzz_1e21_V_per_m2": 7.23, "asymmetry": 0.58, "Vzz_axis": "along c"}}, "mean_isomer_shift_mm_per_s": -0.42}, "ground_state": {"method": "r²SCAN", "program": "dft", "energy_above_hull_meV_per_atom": 0, "magnetic_order": "none"}, "notes_on_the_results": {"notes": ["By Löwdin's projections, Ru1's d orbitals hold 7.52 electrons, and dxy + dx²−y² − (dxz + dyz)/2 − dz² is +0.06, with z along the axis of Vzz; Ru2's d orbitals hold 7.54 electrons, and dxy + dx²−y² − (dxz + dyz)/2 − dz² is +0.06, with z along the axis of Vzz. These counts move charge from anions to cations, so they compare only between sites with like neighbours, and to about 0.03 electron. A positive imbalance makes Vzz more positive, but uneven p orbitals, which aren't counted, often outweigh it."]}, "run_times": {"this_property": ["r²SCAN single point with electric field gradients, 2 runs (20 atoms): 7 s (288 k-points) and 29 s (600 k-points) on 16 vCPUs.", "r²SCAN single point (20 atoms, 288 k-points): 28 s on 16 vCPUs (Intel Xeon).", "Together these used 17 vCPU-minutes."]}}